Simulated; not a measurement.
{"formula": "HfSnF6", "space_group": "P2/c", "property": "one free layer's structure and bands, and the energy to peel it off the crystal", "method": {"name": "r²SCAN+rVV10, with HSE06 for the gap that is marked so", "program": "dft", "known_error": "In our tests its exfoliation energies lay within the wide scatter of measurements for three crystals and 35% under the one measurement for a fourth, the gaps of 11 monolayers were on average a fifth narrower than tunnelling spectra give on a substrate (which itself narrows them), and the ionisation energies of three dichalcogenides were within 0.15 eV of the usual values on a substrate, so that with the narrow gaps their affinities came out 0.4 to 0.6 eV too large, while wide-gap BN's ionisation energy was 1.5 eV too small. Those tests were all without HSE06."}, "notes": ["Energies are for each Å² that the layer has in the crystal.", "Here k is in the reciprocal vectors of the layer's cell.", "The layer's other figures leave out spin–orbit coupling.", "The layer was relaxed with about 14 Å of vacuum between its images, keeping its symmetry, and wasn't tested for distortions or unstable vibrations. Its cell is converged to about 0.3% by its stress, with any steps made between relaxations in fixed cells.", "The space group and the ground state are the bulk crystal's, as are the sizes of the errors in the later notes, though their warnings about the method hold for the layer too.", "The remaining notes are on the crystal's structure and ground state.", "The gap of a halide in r²SCAN+rVV10 is typically 25 to 35% too narrow, by our tests."], "caution": "Some of these results are doubtful; see the notes after them.", "structure": {"free_layer": {"layer_group_in_its_standard_setting": "p112/a", "cell": {"a": 6.465, "b": 6.972, "gamma": 117.34}, "columns": ["element", "x", "y", "height_Å"], "atoms": [["Hf", 0.25, 0.25, -0.233], ["Hf", 0.75, 0.75, 0.233], ["Sn", 0.25, 0.75, -2.244], ["Sn", 0.75, 0.25, 2.244], ["F", 0.1731, 0.4147, -1.651], ["F", 0.3269, 0.0853, -1.651], ["F", 0.5843, 0.4874, -1.034], ["F", 0.9157, 0.0126, -1.034], ["F", 0.0097, 0.6931, -0.74], ["F", 0.4903, 0.8069, -0.74], ["F", 0.5097, 0.1931, 0.74], ["F", 0.9903, 0.3069, 0.74], ["F", 0.0843, 0.9874, 1.034], ["F", 0.4157, 0.5126, 1.034], ["F", 0.6731, 0.9147, 1.651], ["F", 0.8269, 0.5853, 1.651]], "relaxed_in": "r²SCAN+rVV10"}, "bulk_crystal": {"cell": {"a": 6.585, "b": 5.128, "c": 7.276, "beta": 119.88}, "sites": [["Hf", "2e", 0, 0.0206, 0.25], ["Sn", "2f", 0.5, 0.5297, 0.25], ["F", "4g", 0.1072, 0.1939, 0.0266], ["F", "4g", 0.2343, 0.3066, 0.4151], ["F", "4g", 0.3067, 0.1682, 0.81]], "relaxed_in": "r²SCAN+rVV10", "starting_structure": "a guess, made by putting other elements into another crystal's structure, and relaxing or resizing it with learned potentials"}}, "values": {"exfoliation_energy_meV_per_Å2": 23.3, "exfoliation_energy_meV_per_atom": 60, "exfoliation_energy_without_relaxing_the_layer_meV_per_Å2": 38.9, "layer_band_gap_eV": 5.44, "layer_gap_is_direct": null, "layer_least_direct_gap_eV": 5.52, "layer_least_direct_gap_at": "k = (0.5, −0.5)", "layer_band_gap_hse06_eV": 6.1, "layer_band_gap_with_spin_orbit_eV": 5.4, "layer_ionisation_energy_eV": 7.12, "layer_electron_affinity_eV": 1.69, "layer_magnetic_order": "none", "layer_thickness_between_outermost_nuclei_Å": 4.49, "layer_strain_when_freed_percent": {"least": -4.2, "greatest": 0.5}, "layer_spacing_in_the_crystal_Å": 5.13, "shortest_contact_between_layers_Å": 2.81}, "ground_state": {"method": "r²SCAN+rVV10", "program": "dft", "energy_above_hull_meV_per_atom": 0, "magnetic_order": "none"}, "notes_on_the_results": {"notes": ["The layer's gap comes out indirect, with its valence top at Γ and its conduction bottom at k = (0.5, −0.5), but by under 0.1 eV, too little for the method to settle.", "In HSE06, by the DFT code, at the same positions and without spin–orbit coupling, the layer's gap is 6.10 eV, direct or nearly so. The crystal's gap in HSE06 is 5.19 eV.", "In the DFT code's r²SCAN+rVV10, the layer's gap is 5.40 eV with spin–orbit coupling and 5.44 eV without.", "The shortest contact between the crystal's layers is Sn–F, which may be partly a chemical bond, unlike those in the van der Waals crystals of our tests.", "The remaining notes are on the crystal's structure and ground state.", "Learned potentials relaxed some other structures of this formula and put them higher, and DFT didn't calculate them, so one may still be lower."]}, "run_times": {"this_property": ["r²SCAN+rVV10 single point, 6 runs (16 atoms): from 14 s (16 k-points, cell with vacuum) to 22 s (96 k-points) on 4 vCPUs, summing to 1.7 min.", "r²SCAN+rVV10 single point, 8 runs (16 atoms, 96 k-points): 9 to 11 s each on 16 vCPUs (AMD EPYC), summing to 79 s.", "r²SCAN+rVV10 relaxation in a fixed cell, 7 runs (16 atoms, 16 k-points, cell with vacuum): from 9 s to 14 s (both of those: 5 steps) on 16 vCPUs (AMD EPYC), summing to 83 s.", "r²SCAN+rVV10 single point with band energies, 6 runs (16 atoms, cell with vacuum): from 11 s (16 k-points, bands at 20 k-points) to 18 s (16 k-points, bands at 30 k-points) on 16 vCPUs (AMD EPYC), summing to 88 s.", "HSE06 single point with band energies (16 atoms, 9 k-points, bands at 3 k-points, cell with vacuum): 11 s on 32 vCPUs (AMD EPYC).", "HSE06 single point with band energies (16 atoms, 30 k-points, bands at 2 k-points): 17 s on 16 vCPUs (AMD EPYC).", "r²SCAN+rVV10+SOC single point with band energies (16 atoms, 12 k-points, bands at 13 k-points, cell with vacuum): 24 s on 16 vCPUs (AMD EPYC).", "Together these used 90 vCPU-minutes."]}}